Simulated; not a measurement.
{"formula": "Ti2SbN", "space_group": "P6_3/mmc", "property": "optical response and colour of a metal", "method": {"name": "r²SCAN", "program": "dft", "known_error": "In our tests on 21 metals, its reflectance near 633 nm missed the measured one by 4 percentage points in the median, but by 19 to 28 in copper, TiN and AuAl₂, and in an earlier test by 38 in VN."}, "notes": ["The spectrum is that of independent particles, without local fields or spin–orbit coupling. The free electrons' damping isn't calculated, but taken as 0.1 eV. The transitions between bands are smeared by 0.1 eV, and their lifetimes, which would smooth peaks and dips, are left out.", "A reflectance is a flat surface's at normal incidence, and the colour is that of its mirror reflection in daylight. They and ε are means over polarisations. The film is free-standing and has that mean ε, and the sunlight is AM1.5G. The sphere is far smaller than the wavelength, and a value for a range is a mean over photon energy. The dip is the lowest clear local minimum from 390 to 750 nm, and its place is only rough.", "The lowest plasmon is taken as the first energy at which ε₁ rises through zero with an ε₂ under 2, or under 5 if that zero is sharp. The strongest peak of energy loss can lie far higher. Over 8 eV ε₁ often grazes zero, so the plasmon can be many eV wide, and another zero could have counted. Its energy hasn't been tested against measurement."], "values": {"unscreened_plasma_energy_of_free_electrons_eV": 4.68, "least_unscreened_plasma_energy_over_polarisations_eV": 4.42, "polarisation_of_plasmon_and_onset": "none, as they are those of the mean ε", "lowest_plasmon_eV": 16.41, "interband_onset_eV": null, "reflectance_percent": {"450 nm": 57, "550 nm": 50, "633 nm": 57, "650 nm": 58}, "permittivity_at_633_nm": {"ε1": -4.0, "ε2": 19}, "dip_in_reflectance": {"wavelength_nm": 510, "reflectance_percent": 49}, "interband_ε2": {"0.5 eV": 26, "0.75 eV": 39, "1 eV": 52, "1.25 eV": 35, "1.5 eV": 26, "2 eV": 18, "3 eV": 11, "5 eV": 11}, "plasmonic_quality_−ε1/ε2_at_633_nm": 0.21, "colour_CIELAB": {"L*": 77, "a*": 7, "b*": -2, "C*": 7}, "sunlight_absorbed_by_an_opaque_piece_percent": 40, "daylight_through_a_10_nm_film_percent": 27, "width_of_hyperbolic_range_eV": 0.0, "absorption_of_a_small_sphere_in_water_um2_per_um3": {"400 to 700 nm": 17, "700 to 1350 nm": 4.6}, "mean_interband_ε2_from_800_to_2500_nm": 38}, "structure": {"cell": {"a": 3.255, "c": 12.647}, "sites": [["Ti", "4f", "1/3", "2/3", 0.5791], ["Sb", "2c", "1/3", "2/3", 0.25], ["N", "2a", 0, 0, 0]], "relaxed_in": "r²SCAN", "starting_structure": "a calculated one from the Open Quantum Materials Database"}, "ground_state": {"method": "r²SCAN", "program": "dft", "energy_above_hull_meV_per_atom": 103, "magnetic_order": "none"}, "notes_on_the_results": {"notes": ["The free electrons' plasma energy is 4.68 eV (4.8 across c and 4.4 along c). The mean ε₁ first rises through zero at 0.67 eV, but with an ε₂ of 40 that is too damped to count as a plasmon. The lowest zero that is sharp, or has little loss, is the plasmon at 16.41 eV.", "Up to 8 eV, the mean ε₂ of the transitions between bands has local peaks of 52 at 1.0 eV, 13 at 4.8 eV and 9.1 at 6.2 eV. It is already over 1 at 0.3 eV, the lowest energy that is looked at, so no onset is given. A clear window, in which it stays under 1 just above the plasmon, is looked for only where the plasmon lies under 5 eV.", "At 633 nm, depending on the polarisation, it reflects 56% across c and 60% along c, a contrast of 4 points.", "The absorption of a small sphere of it in water has no strong, clear peak between 0.5 and 5 eV, but rises to 44 μm² per μm³ by 5 eV. The sphere's plasmon needs ε₁ near −3.5 and a small ε₂.", "From 4.71 eV to 6.10 eV, ε₁ is negative for one polarisation and positive for another, and that is the widest of several such stretches. But to count as hyperbolic it has to be larger in size than ε₂ in both, and no such range is 0.05 eV wide. Within that stretch it comes nearest at 5.04 eV, where ε is −4.9 + 11i across c and 3.6 + 9.8i along c."]}, "run_times": {"this_property": ["r²SCAN single point with independent-particle optics (8 atoms, 676 k-points, 103 bands, k·p interpolation between the k-points): 89 s on 4 vCPUs (Intel Xeon)."]}}